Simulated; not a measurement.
{"formula": "Sc8C3ON3", "space_group": "R-3m", "property": "relaxed structure and formation energy", "method": {"name": "r²SCAN", "program": "dft", "known_error": "On compounds other than oxides and halides in our tests, it missed measured formation enthalpies by 0.06 eV per atom and volumes by 1.6% on average. Its competing phases and elements may have used any of our builds. Put on one zero, their energies agreed within 0.13 meV per atom in nine of ten, but about one magnetic run in fifty ended in another state."}, "notes": ["A learned potential took the relaxation's first steps, and DFT finished it. No distortion of lower symmetry was looked for, except any that an order of spins or orbitals brings, so the crystal may be unstable against one.", "The hull is built from a list of measured and predicted phases of these elements, in the same method. Most of those were relaxed by a learned potential and then loosely by DFT, which in a few left the potential's cell as it was.", "In our tests the cohesive energies of 22 transition metals missed by 0.4 eV per atom on average, and a compound carries its elements' errors in proportion.", "The states at the Fermi level are averaged over about 0.1 eV.", "A label such as Sc1 counts that element's sites, in the structure's order.", "The formation energy is relative to hcp Sc (ferromagnetic in r²SCAN, unlike the real metal; the moments lower that metal by about 40 meV per Sc atom), graphite, O₂ molecules and N₂ molecules.", "Our list of phases has no other structure of this formula, so none was compared."], "structure": {"cell": {"a": 6.459, "c": 15.853}, "sites": [["Sc", "6c", 0, 0, 0.2521], ["Sc", "18h", 0.1639, 0.8361, 0.5824], ["C", "9d", 0.5, 0, 0.5], ["O", "3b", 0, 0, 0.5], ["N", "9e", 0.5, 0, 0]], "relaxed_in": "r²SCAN", "before_relaxation": {"source": "a calculated one from the Alexandria database", "space_group": "R-3m", "cell": {"a": 6.479, "c": 15.911}, "sites": [["Sc", "6c", 0, 0, 0.2521], ["Sc", "18h", 0.164, 0.836, 0.5824], ["C", "9d", 0.5, 0, 0.5], ["O", "3b", 0, 0, 0.5], ["N", "9e", 0.5, 0, 0]]}}, "values": {"formation_energy_eV_per_atom": -1.548, "energy_above_hull_meV_per_atom": 105, "cohesive_energy_eV_per_atom": 6.37, "band_gap_eV": 0.0, "states_at_fermi_level_per_eV_per_atom": 0.45, "unenhanced_sommerfeld_coefficient_mJ_per_K2_per_mol_of_atoms": 1.06, "density_g_per_cm3": 3.95, "volume_Å3_per_atom": 12.73, "magnetic_order": "none", "dimensions_of_bonding": 3, "is_polar": false, "nearest_neighbours_Å": {"Sc–O": 2.25, "Sc–N": 2.27, "Sc–C": 2.29}, "neighbours": {"Sc1": "3 N at 2.27 Å and 3 C at 2.30 Å [ScN₃C₃ octahedron]", "Sc2": "1 O at 2.25 Å, 2 N at 2.28 Å, 2 C at 2.29 Å and 12 Sc at 3.18 to 3.28 Å", "C": "6 Sc (4 at 2.29 and 2 at 2.30 Å)", "O": "6 Sc at 2.25 Å", "N": "6 Sc (2 at 2.27 and 4 at 2.28 Å)"}, "lowest_mixture_of_other_formulas": [{"formula": "Sc6ON5", "space_group": "C2/m", "share_of_atoms": 0.48, "formation_energy_eV_per_atom": -2.419, "structure_is_from": "Alexandria"}, {"formula": "Sc4C3", "space_group": "I-43d", "share_of_atoms": 0.373, "formation_energy_eV_per_atom": -0.641, "structure_is_from": "the Materials Project"}, {"formula": "Sc2CO", "space_group": "I4_1/amd", "share_of_atoms": 0.107, "formation_energy_eV_per_atom": -2.146, "structure_is_from": "our own calculations"}, {"formula": "Sc2C", "space_group": "R-3m", "share_of_atoms": 0.04, "formation_energy_eV_per_atom": -0.579, "structure_is_by_analogy": true}], "energy_above_that_mixture_meV_per_atom": 105}, "notes_on_the_results": {"notes": ["Through its 3 C and 3 N, Sc1 shares edges with 12 Sc, and corners with 6 Sc (Sc–N/C–Sc 180°). Through its 2 C, 1 O and 2 N, Sc2 shares edges with 8 Sc, and corners with 9 Sc (Sc–N/C/O–Sc 92 to 180°).", "No lower state came from starting with parallel or opposed spins."]}, "run_times": {"relaxation_and_ground_state": ["The learned potential PET-MAD, first guess at the structure, which DFT may not use (15 atoms): 10 s on 4 vCPUs (AMD EPYC).", "r²SCAN single point, 5 runs (15 atoms): from 11 s (6×6×6 k-mesh, light settings) to 20 s (6×6×6 k-mesh, spin-polarised, light settings) on 4 vCPUs (AMD EPYC), summing to 80 s.", "r²SCAN single point, 6 runs: from 9 s (15 atoms, 8×8×8 k-mesh) to 48 s (30 atoms, 108 k-points, spin-polarised, light settings) on 16 vCPUs (AMD EPYC), summing to 2.8 min.", "r²SCAN relaxation (15 atoms, 6×6×6 k-mesh, 7 steps): 12 s on 16 vCPUs (AMD EPYC).", "r²SCAN single point with band energies (15 atoms, 6×6×6 k-mesh, bands at 116 k-points): 9 s on 16 vCPUs (AMD EPYC).", "Together these used 56 vCPU-minutes."]}}